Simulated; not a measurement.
{"formula": "CaTiO3", "space_group": "Pnma", "property": "elastic stiffness", "method": {"name": "r²SCAN, from the stresses under strains of about 1% with the atoms relaxed, at 0 K", "program": "dft", "known_error": "In our tests of r²SCAN on semiconductors and insulators without moments, the bulk modulus was typically 6% from the measured one (167 crystals), and the shear modulus 4%, mostly too high (57)."}, "notes": ["The constants are the independent ones, in Voigt's notation, with x along a and y in the plane of a and b.", "The first three moduli are a polycrystal's, as Hill's means of Reuss's and Voigt's bounds, and they give the sound speeds and the Debye temperature. The hydrostatic bulk modulus is a single crystal's, in the limit of zero pressure. The minimum conductivity is Cahill's estimate of what vibrations alone would carry in the same solid fully disordered, at high temperature, and isn't the crystal's.", "An elastically stable crystal can still have unstable vibrations.", "The remaining notes are on the crystal's structure and ground state.", "The gap in r²SCAN is typically 20 to 30% too narrow, by our tests."], "values": {"bulk_modulus_GPa": 191, "shear_modulus_GPa": 113, "young_modulus_GPa": 283, "poisson_ratio": 0.25, "elastically_stable": true, "elastic_constants_GPa": {"C11": 329, "C12": 113, "C13": 132, "C22": 349, "C23": 114, "C33": 323, "C44": 114, "C55": 112, "C66": 127}, "density_g_per_cm3": 4.05, "hydrostatic_bulk_modulus_GPa": 191, "bulk_modulus_bounds_GPa": [191, 191], "shear_modulus_bounds_GPa": [112, 113], "universal_anisotropy_index": 0.04, "bulk_over_shear_modulus": 1.69, "young_moduli_along_x_y_z_GPa": [261, 293, 255], "linear_compressibilities_along_x_y_z_per_TPa": [1.73, 1.73, 1.78], "longitudinal_sound_speed_km_per_s": 9.18, "transverse_sound_speed_km_per_s": 5.28, "mean_sound_speed_km_per_s": 5.86, "debye_temperature_K": 781, "minimum_lattice_thermal_conductivity_W_per_m_K": 2.2}, "measured": ["The measured bulk modulus is 175 GPa, by ultrasonic interferometry, on a polycrystal (Sinelnikov et al., Physics and Chemistry of Minerals, 1998).", "The measured isotropic shear modulus is 106 GPa, by ultrasonic interferometry, on a polycrystal (Sinelnikov et al., Physics and Chemistry of Minerals, 1998).", "Crystals usually soften as they warm, so a modulus that is measured at room temperature tends to lie below the true one at 0 K.", "Measured: Debye temperature 750 K (calorimetric, from low-temperature heat capacity).", "Measured: Debye temperature 750 K (perovskite, from elastic constants, from room-temperature mean sound velocity).", "Measured: Poisson's ratio 0.25 (perovskite).", "Measured: bulk modulus 171 GPa (GdFeO3-type perovskite, isothermal, from high-pressure compression).", "Measured: bulk modulus 179 GPa.", "Measured: bulk modulus 167.1 GPa (polycrystal, pulse-echo ultrasonics).", "Measured: density 4.0439 g/cm³ (perovskite, orthorhombic (Pcmn), 298 K, X-ray diffraction).", "Measured: density 4.1 g/cm³ (293 K).", "Measured: density 4.1 g/cm³ (orthorhombic).", "Measured: longitudinal speed of sound 8.84 km/s (perovskite, isotropic aggregate).", "Measured: longitudinal speed of sound 8.84 km/s (orthorhombic, polycrystal).", "Measured: longitudinal speed of sound 8.84 km/s (perovskite, isotropic aggregate value).", "Measured: shear modulus 104 GPa (perovskite).", "Measured: shear modulus 104 GPa (perovskite, isotropic aggregate).", "Measured: transverse speed of sound 5.07 km/s (perovskite, isotropic aggregate).", "Measured: transverse speed of sound 5.07 km/s (perovskite, isotropic aggregate value)."], "structure": {"cell": {"a": 5.451, "b": 7.624, "c": 5.362}, "sites": [["Ca", "4c", 0.0419, 0.25, 0.4912], ["Ti", "4a", 0, 0, 0], ["O", "4c", 0.481, 0.25, 0.5768], ["O", "8d", 0.21, 0.5403, 0.7094]], "relaxed_in": "r²SCAN", "starting_structure": "a measured one from the Crystallography Open Database"}, "ground_state": {"method": "r²SCAN", "program": "dft", "energy_above_hull_meV_per_atom": 0, "magnetic_order": "none"}, "run_times": {"this_property": ["r²SCAN relaxation in a fixed cell for the elastic constants, 7 runs (20 atoms, 90 k-points): from 15 s to 56 s (both of those: 5 steps) on 16 vCPUs, summing to 3.6 min."]}}